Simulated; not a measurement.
{"formula": "Mg2CrV3O11", "space_group": "P-1", "property": "band gap", "method": {"name": "HSE06, without phonons or spin–orbit coupling", "program": "dft", "known_error": "In our tests on 44 magnetic insulators of 3d metals, HSE06 missed the measured gap, mostly an edge of absorption, by 0.7 eV on average, and was usually too wide."}, "notes": ["Whether the gap is direct is judged in the zone of the magnetic cell, which is twice as large as the crystal's primitive cell and folds its bands.", "Excitations within a partly filled d shell can absorb light far below this gap.", "The remaining notes are on the crystal's structure and ground state.", "r²SCAN+U can choose the wrong magnetic order, or give one to a crystal that really has none."], "values": {"band_gap_eV": 3.73, "gap_type": "direct", "least_direct_gap_eV": 3.73, "sizes_of_the_largest_moments_within_atomic_spheres_μB": {"Cr": 2.37}}, "structure": {"cell": {"a": 6.404, "b": 6.803, "c": 10.067, "alpha": 97.47, "beta": 103.43, "gamma": 101.78}, "sites": [["Mg", "2i", 0.1835, 0.3803, 0.3394], ["Mg", "2i", 0.2302, 0.9924, 0.728], ["Cr", "2i", 0.3084, 0.3246, 0.9911], ["V", "2i", 0.2596, 0.8292, 0.0353], ["V", "2i", 0.3087, 0.9276, 0.3804], ["V", "2i", 0.3269, 0.5141, 0.7144], ["O", "2i", 0.0016, 0.2798, 0.9804], ["O", "2i", 0.1155, 0.0655, 0.3366], ["O", "2i", 0.1567, 0.6817, 0.7235], ["O", "2i", 0.197, 0.6827, 0.3461], ["O", "2i", 0.2572, 0.2982, 0.7873], ["O", "2i", 0.2805, 0.0287, 0.9441], ["O", "2i", 0.3074, 0.4338, 0.5496], ["O", "2i", 0.3724, 0.9867, 0.568], ["O", "2i", 0.3745, 0.6222, 0.9911], ["O", "2i", 0.3896, 0.3705, 0.2045], ["O", "2i", 0.3926, 0.9352, 0.2025]], "relaxed_in": "r²SCAN+U (U = 1 eV on Cr and 1 eV on V)", "starting_structure": "a calculated one from the Open Quantum Materials Database"}, "ground_state": {"method": "r²SCAN+U", "program": "dft", "energy_above_hull_meV_per_atom": 3, "band_gap_eV": 2.44, "magnetic_order": "antiferromagnetic"}, "run_times": {"this_property": ["HSE06 single point with band energies (68 atoms, 6 k-points, bands at 7 k-points, spin-polarised): 2.2 min on 32 vCPUs (AMD EPYC)."]}}